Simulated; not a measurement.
{"formula": "Sc3CuSi2", "space_group": "Pnma", "property": "Bader charges", "method": {"name": "r²SCAN, with Bader's analysis of the density", "program": "our DFT code", "known_error": "In our tests on over 100 crystals, our DFT code's and VASP's mean charges of an element differed by 0.01 e in the median, and by about 0.3 e at most, in perchlorates, where our DFT code's match a calculation with all the electrons."}, "notes": ["Sites are numbered by element in the order of the structure's list, and are given only where an element's atoms differ by 0.05 e or more.", "A Bader charge is not an oxidation state: in a salt it's usually smaller, and in an alloy it also counts how the atoms share the space.", "Our own script averages the atoms' charges, and gives any maximum of the density on a bond between two like atoms of a non-metal or metalloid to those atoms.", "Electrons between the atoms, as in an electride, count as an atom's unless the density has a maximum there."], "structure": {"cell": {"a": 10.612, "b": 3.968, "c": 10.482}, "sites": [["Sc", "4c", 0.0544, 0.25, 0.1204], ["Sc", "4c", 0.212, 0.25, 0.8037], ["Sc", "4c", 0.3734, 0.25, 0.0655], ["Cu", "4c", 0.1317, 0.25, 0.3638], ["Si", "4c", 0.3085, 0.25, 0.5019], ["Si", "4c", 0.4804, 0.25, 0.814]], "relaxed_in": "r²SCAN", "starting_structure": "a calculated one from the Alexandria database"}, "values": {"mean_charges_e": {"Sc": 1.51, "Cu": -1.08, "Si": -1.72}, "charges_of_unlike_sites_e": {"Si1": -1.9, "Si2": -1.54}, "mean_basin_volumes_Å3": {"Sc": 12.2, "Cu": 18.6, "Si": 27.6}}, "ground_state": {"method": "r²SCAN", "program": "our DFT code", "energy_above_hull_meV_per_atom": 30, "magnetic_order": "none"}, "run_times": {"this_property": ["Our DFT code, r²SCAN single point with Bader charges (24 atoms, 224 k-points): 28 s on 16 vCPUs (AMD EPYC)."]}}